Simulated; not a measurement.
{"formula": "OsO2", "space_group": "Pa-3", "property": "electric field gradients and quadrupole couplings", "method": {"name": "r²SCAN", "program": "dft", "known_error": "These runs use's own PAW data, which differ from the ground state's."}, "notes": ["The gradients are for atoms at rest. Vzz is the tensor's principal value of largest size. A coupling is the size of eQVzz/h, for the isotope's tabulated quadrupole moment Q (Stone, IAEA, INDC(NDS)-0833, 2021).", "Spin–orbit coupling is left out, which can move the gradients at and beside Os. In our tests it moved some heavy elements' by next to nothing, and Bi's in Bi₂Se₃ by over half.", "We haven't compared a gradient at Os with measurement, so the known error doesn't cover it.", "The remaining notes are on the crystal's structure and ground state.", "A real form can lie above another if it is made at high pressure or temperature. DFT can also misrank two forms, as r²SCAN puts rutile above anatase, and hcp Co above bcc."], "caution": "Some of these results are doubtful; see the notes after them.", "structure": {"cell": {"a": 4.879}, "sites": [["Os", "4a", 0, 0, 0], ["O", "8c", 0.3491, 0.3491, 0.3491]], "relaxed_in": "r²SCAN", "starting_structure": "a calculated one from the Materials Project"}, "values": {"sites": {"Os": {"Vzz_1e21_V_per_m2": -9.29, "asymmetry": 0.0, "Vzz_axis": "along ⟨111⟩", "isotope": "189Os", "quadrupole_coupling_size_MHz": 193, "highest_NQR_line_MHz": 96.6}, "O": {"Vzz_1e21_V_per_m2": -3.91, "asymmetry": 0.0, "isotope": "17O", "quadrupole_coupling_size_MHz": 2.42, "highest_NQR_line_MHz": 0.726}}}, "ground_state": {"method": "r²SCAN", "program": "dft", "energy_above_hull_meV_per_atom": 76, "magnetic_order": "none"}, "notes_on_the_results": {"notes": ["Among the atoms of Os, Vzz lies along 4 different directions.", "By Löwdin's projections in the DFT code, Os's d orbitals hold 6.14 electrons, and dxy + dx²−y² − (dxz + dyz)/2 − dz² is −0.49, with z along the axis of Vzz. These counts move charge from anions to cations, so they compare only between sites with like neighbours, and to about 0.03 electron. A positive imbalance makes Vzz more positive, but uneven p orbitals, which aren't counted, often outweigh it.", "At O, a coarser mesh of k-points may change the gradient by up to a quarter, or by 0.04 × 10²¹ V/m² where it is small.", "The remaining notes are on the crystal's structure and ground state.", "The crystal lies 76 meV per atom above another structure of this formula, a measured one (COD 9007542) in space group P4_2/mnm."]}, "run_times": {"this_property": ["r²SCAN single point with electric field gradients (12 atoms, 1,458 k-points): 11 s on 4 vCPUs (Intel Xeon).", "r²SCAN single point with electric field gradients on a coarser k-mesh as a check (12 atoms, 686 k-points): 8 s on 4 vCPUs (Intel Xeon).", "r²SCAN single point (12 atoms, 686 k-points): 9 s on 4 vCPUs (AMD EPYC).", "Together these used 1.9 vCPU-minutes."]}}